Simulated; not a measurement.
{"formula": "Ni2Ge(BO3)2", "space_group": "R-3", "property": "orbital make-up of the electronic states", "method": {"name": "r²SCAN+U+rVV10 (U = 2.4 eV on Ni), with Löwdin's projections of the states", "program": "our DFT code", "known_error": "In our tests on eleven compounds of Cr to Ni, VASP's U, which acts on other orbitals than our DFT code's, gave the d states 1 to 9 points more of the valence edge, in one made the lowest empty state another band's, and moved the d states' centre up by up to 0.4 eV and the anion's p down by up to 0.6 in the five where those were compared, while another choice of orbitals often changes a share by 10 to 60% of itself."}, "notes": ["Our DFT code projects the states on free atoms' orbitals, made orthogonal by Löwdin's method, and our own script averages over energy, so counts and shares are approximate.", "A shell's centre is the mean energy of the middle 80% of its filled states, over all its element's atoms, and its marks are the means around their 10% and 90% points. Its count includes its share of the bonds, so a formally empty shell has one too.", "What a shell has below the lowest energy that is counted, as in the 2s bands of N, O and F, is left out, so its count can be short.", "Energies are from the valence-band top, and states are counted down to −12 eV, or −17 for Ge 4s. A shell may have gaps between its marks, so its centre is a mean and needn't be a level. Weight in a distant band can pull a mark far out, and the centre too.", "The U lowers the filled states of the shell that it acts on and raises the empty ones, so these figures depend on its size.", "The shares of the highest filled and the lowest empty state are means over any states that are degenerate with them. Those within 0.3 eV can differ, since a flatter band nearby can outweigh that state.", "The rest of the states lies in shells that aren't named, such as most elements' outer s, or in no orbital, as between the atoms. Most metals' empty p shells aren't projected on, so their neighbours' counts and shares take in part of that weight.", "The remaining notes are on the crystal's structure and ground state.", "In our tests on oxides of divalent Mn or Ni, the gap in r²SCAN with a U was mostly too narrow, by up to 1.8 eV.", "r²SCAN+U+rVV10 can choose the wrong magnetic order, or give one to a crystal that really has none."], "caution": "The crystal's structure or ground state is in some doubt; see the notes after the results.", "structure": {"cell": {"a": 4.733, "c": 17.19}, "sites": [["Ni", "6c", 0, 0, 0.1744], ["Ge", "3a", 0, 0, 0], ["B", "6c", 0, 0, 0.4272], ["O", "18f", 0.0104, 0.2978, 0.5714]], "relaxed_in": "r²SCAN+U+rVV10 (U = 2.4 eV on Ni)", "starting_structure": "a calculated one from the Alexandria database"}, "values": {"filled_shells": {"Ni 3d": {"electrons_per_atom": 8.2, "centre_eV": -3.55, "lower_mark_eV": -6.3, "upper_mark_eV": -1.8}, "Ge 4s": {"electrons_per_atom": 1.9, "centre_eV": -4.97, "lower_mark_eV": -8.9, "upper_mark_eV": -0.1}, "Ge 4p": {"electrons_per_atom": 1.0, "centre_eV": -4.86, "lower_mark_eV": -7.6, "upper_mark_eV": -2.3}, "B 2p": {"electrons_per_atom": 1.0, "centre_eV": -5.99, "lower_mark_eV": -7.8, "upper_mark_eV": -2.9}, "O 2p": {"electrons_per_atom": 5.0, "centre_eV": -4.42, "lower_mark_eV": -7.7, "upper_mark_eV": -1.5}}, "shares_within_0.3_eV_of_the_valence_band_top_percent": {"O 2p": 57, "Ge 4s": 30, "Ni 3d": 7, "B 2p": 2, "the rest": 3}, "shares_within_0.3_eV_of_the_conduction_band_bottom_percent": {"Ni 3d": 80, "O 2p": 10, "Ge 4p": 3, "B 2p": 2, "the rest": 4}, "shares_of_the_highest_filled_state_percent": {"O 2p": 58, "Ge 4s": 31, "Ni 3d": 6, "B 2p": 1, "the rest": 3}, "shares_of_the_lowest_empty_state_percent": {"Ni 3d": 73, "O 2p": 10, "Ge 4p": 7, "B 2p": 4, "the rest": 6}}, "ground_state": {"method": "r²SCAN+U+rVV10", "program": "our DFT code", "energy_above_hull_meV_per_atom": 237, "magnetic_order": "antiferromagnetic"}, "notes_on_the_results": {"notes": ["The remaining notes are on the crystal's structure and ground state.", "The crystal's relaxation began in space group P-3 with 11 atoms in the primitive cell, and didn't keep that symmetry.", "The lowest calculated mixture of competing phases rests on the fitted energy of Ni, with which that metal's compounds are usually off by 0.1 eV for each of its atoms, and seldom by over 0.3. Alloys and other metal-rich compounds of Ni are left out in r²SCAN+U+rVV10, and one of them might lower the mixture."]}, "run_times": {"this_property": ["Our DFT code, r²SCAN+U+rVV10 single point with density of states (22 atoms, 120 k-points, 960-point k-mesh for the density of states, spin-polarised): 4.5 min on 16 vCPUs (AMD EPYC)."]}}